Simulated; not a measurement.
{"formula": "Na2Mn2GeS6", "space_group": "C2/m", "property": "relaxed structure and formation energy", "method": {"name": "r²SCAN", "program": "dft", "known_error": "On compounds other than oxides and halides in our tests, it missed measured formation enthalpies by 0.06 eV per atom and volumes by 1.6% on average. Its competing phases and elements may have used any of our builds. Put on one zero, their energies agreed within 0.13 meV per atom in nine of ten, but about one magnetic run in fifty ended in another state."}, "notes": ["A learned potential took the relaxation's first steps, and DFT finished it. No distortion of lower symmetry was looked for, except any that an order of spins or orbitals brings, so the crystal may be unstable against one.", "The hull is built from a list of measured and predicted phases of these elements, in the same method. Most of those were relaxed by a learned potential and then loosely by DFT, which in a few left the potential's cell as it was.", "In our tests the cohesive energies of 22 transition metals missed by 0.4 eV per atom on average, and a compound carries its elements' errors in proportion.", "A label such as S1 counts that element's sites, in the structure's order.", "Our list of phases has no other structure of this formula, so none was compared.", "Its gap is called direct or indirect in the zone of the magnetic cell, which is twice as large as the crystal's primitive cell and folds its bands.", "r²SCAN can choose the wrong magnetic order, or give one to a crystal that really has none."], "caution": "Some of these results are doubtful; see the notes after them.", "values": {"formation_energy_eV_per_atom": -0.906, "energy_above_hull_meV_per_atom": 57, "cohesive_energy_eV_per_atom": 3.65, "band_gap_eV": 1.0, "gap_is_direct": false, "least_direct_gap_eV": 1.03, "density_g_per_cm3": 3.16, "volume_Å3_per_atom": 20.13, "magnetic_order": "antiferromagnetic", "kind_of_order_is_decided_in_this_method": true, "net_moment_μB_per_formula_unit": 0.0, "dimensions_of_bonding": 3, "is_polar": false, "nearest_neighbours_Å": {"Mn–S": 2.35, "Ge–S": 2.36, "Na–S": 2.83}, "neighbours": {"Na": "6 S (2 at 2.83, 2 at 2.84 and 2 at 2.91 Å) [NaS₆ octahedron, angles 73 to 110°]", "Mn": "6 S (2 at 2.35, 2 at 2.38 and 2 at 2.72 Å) [MnS₆ octahedron, uneven bonds, angles 84 to 97°]", "Ge": "6 S (4 at 2.36 and 2 at 2.52 Å) [GeS₆ octahedron, angles 86 to 94°]", "S1": "2 Mn at 2.38 Å, 1 Ge at 2.52 Å and 2 Na at 2.91 Å", "S2": "2 Mn at 2.35 and 2.72 Å, 1 Ge at 2.36 Å and 2 Na at 2.83 and 2.84 Å"}, "shortest_distances_of_other_pairs_Å": {"Mn–Mn": 3.4, "Mn–Ge": 3.43, "Na–Na": 3.56, "Na–Mn": 3.91, "Na–Ge": 3.97}, "lowest_mixture_of_other_formulas": [{"formula": "Na2GeS3", "space_group": "P2_1/c", "share_of_atoms": 0.545, "formation_energy_eV_per_atom": -1.001, "structure_is_from": "the Materials Project"}, {"formula": "MnS2", "space_group": "P-3m1", "share_of_atoms": 0.273, "formation_energy_eV_per_atom": -0.782, "structure_is_by_analogy": true}, {"formula": "MnS", "space_group": "F-43m", "share_of_atoms": 0.182, "formation_energy_eV_per_atom": -1.12, "structure_is_from": "the Materials Project"}], "energy_above_that_mixture_meV_per_atom": 57}, "structure": {"cell": {"a": 6.451, "b": 10.248, "c": 7.087, "beta": 109.07}, "sites": [["Na", "4g", 0, 0.1739, 0], ["Mn", "4h", 0, 0.3342, 0.5], ["Ge", "2c", 0, 0, 0.5], ["S", "4i", 0.2676, 0, 0.3084], ["S", "8j", 0.208, 0.1677, 0.7033]], "relaxed_in": "r²SCAN", "before_relaxation": {"source": "a calculated one from the Alexandria database", "space_group": "C2/m", "cell": {"a": 6.007, "b": 10.53, "c": 6.984, "beta": 106.62}, "sites": [["Na", "4g", 0, 0.1626, 0], ["Mn", "4h", 0, 0.3316, 0.5], ["Ge", "2c", 0, 0, 0.5], ["S", "4i", 0.2848, 0, 0.3098], ["S", "8j", 0.2363, 0.1746, 0.6919]]}}, "notes_on_the_results": {"notes": ["Through its 6 S, Na shares edges with 3 Na, 4 Mn and 2 Ge, and corners with 4 Mn and 2 Ge. Through its 6 S, Mn shares edges with 4 Na, 3 Mn and 3 Ge, and corners with 4 Na. Through its 6 S, Ge shares edges with 4 Na and 6 Mn, and corners with 4 Na.", "The formation energy is relative to bcc Na, antiferromagnetic δ-Mn (lower in r²SCAN than its usual form), diamond Ge and orthorhombic S₈.", "The MnS in the mixture lies 45 meV per atom below its usual form, which is in space group Fm-3m (COD 9008675).", "Without a U, the gap in r²SCAN of a compound with moments on an open d shell can be several times too narrow."]}, "run_times": {"relaxation_and_ground_state": ["The learned potential PET-OMat, first guess at the structure, which DFT may not use (11 atoms): 9 s on 4 vCPUs (Intel Xeon).", "r²SCAN single point, 7 runs (11 atoms, spin-polarised): from 13 s (48 k-points) to 40 s (100 k-points, light settings) on 4 vCPUs (Intel Xeon), summing to 2.8 min.", "r²SCAN single point, 20 runs (spin-polarised): from 11 s (11 atoms, 192 k-points) to 26 s (22 atoms, 96 k-points) on 16 vCPUs (Intel Xeon), summing to 5.5 min.", "r²SCAN relaxation, 4 runs (spin-polarised): from 13 s (11 atoms, 100 k-points, 3 steps) to 50 s (22 atoms, 60 k-points, 5 steps) on 16 vCPUs (Intel Xeon), summing to 2.1 min.", "r²SCAN single point with band energies, 3 runs (22 atoms, 96 k-points, spin-polarised): from 50 s (bands at 68 k-points) to 55 s (bands at 82 k-points) on 16 vCPUs (Intel Xeon), summing to 2.6 min.", "Together these used 2.9 vCPU-hours."]}}